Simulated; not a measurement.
{"formula": "GaSeS", "space_group": "P1", "property": "spin–orbit splittings at the band edges", "method": {"name": "r²SCAN with spin–orbit coupling", "program": "dft", "known_error": "In our tests on 11 semiconductors with no atom heavier than tellurium, r²SCAN's split-off energies were typically 5% under the measured ones (in Carrier and Wei, arXiv:cond-mat/0403409), while its gaps are usually too narrow, and its spin splittings have had only one test against measurement (Sakano et al., arXiv:1205.3005)."}, "notes": ["The bands, and so the gap, were made self-consistent with spin–orbit coupling, with no atom moved.", "Coordinates of k are in the reciprocal axes of the conventional cell.", "The remaining notes are on the crystal's structure and ground state.", "The gap in r²SCAN+rVV10 is typically 20 to 30% too narrow, by our tests."], "values": {"r²SCAN_gap_without_the_coupling_eV": 1.23, "r²SCAN_gap_with_the_coupling_eV": 1.21, "valence_top_at": "near k = (0.01, −0.33, 0.08)", "conduction_bottom_at": "near k = (0.01, 0.23, −0.1)", "valence_spin_splitting_meV": 16, "valence_spin_splitting_coefficient_α_eV_Å": 0.08, "conduction_spin_splitting_meV": 25}, "structure": {"cell": {"a": 3.754, "b": 5.849, "c": 6.846, "alpha": 70.49, "beta": 85.71, "gamma": 80.56}, "sites": [["Ga", "1a", 0, 0, 0], ["Ga", "1a", 0.3156, 0.5752, 0.7415], ["Se", "1a", 0.8247, 0.6757, 0.4974], ["Se", "1a", 0.9075, 0.091, 0.3173], ["S", "1a", 0.1682, 0.5984, 0.0521], ["S", "1a", 0.4832, 0.1596, 0.789]], "relaxed_in": "r²SCAN+rVV10", "starting_structure": "a calculated one from the Alexandria database"}, "ground_state": {"method": "r²SCAN+rVV10", "program": "dft", "energy_above_hull_meV_per_atom": 92, "magnetic_order": "none"}, "notes_on_the_results": {"notes": ["Without the coupling, neither edge is a threefold level that lies clear of the other bands, so no split-off energy is given.", "Spins at the valence edge: the band's two branches lie 16 meV apart. The edge lies 0.180 Å⁻¹ from the zone-boundary point k = (0, 0.5, 0), where time reversal makes them meet, and 6.6 meV higher than the band there. Near that point they part by 2αk, with a linear coefficient α of 0.08 eV Å roughly along [2 1 3], under 0.05 roughly along [3 0 −1], and next to nothing at right angles to both. The spins mix Rashba's pattern with Dresselhaus's. Their component along any one axis makes up at most 75% of their squared length, with each direction of k weighted by its splitting squared. Rashba's pattern makes up 40% of the spins' squared length, with the same weights.", "Spins at the conduction edge: the band's two branches lie 25 meV apart, with their spins along [2 −1 1]. The edge is a valley away from the k-points at which time reversal makes them meet, so it has no linear coefficient. Of such points the band comes nearest to the edge at the zone-boundary point k = (0.5, 0.5, 0.5), 220 meV higher, near which its branches part by 2αk, with α of 0.12 eV Å roughly along [2 −3 3], 0.10 roughly along [3 0 −1], and next to nothing at right angles to both."]}, "run_times": {"this_property": ["r²SCAN single point, 2 runs (6 atoms): 9 s (72 k-points) and 21 s (300 k-points) on 4 vCPUs (AMD EPYC).", "r²SCAN single point with band energies (6 atoms, 72 k-points, bands at 250 k-points): 7 s on 16 vCPUs (AMD EPYC).", "r²SCAN single point with band energies, 2 runs (6 atoms, 72 k-points): 9 s (bands at 39 k-points) and 11 s (bands at 60 k-points) on 4 vCPUs (AMD EPYC).", "r²SCAN+SOC single point with band energies (6 atoms, 72 k-points, with a search for the band edges over many further k-points): 21 s on 16 vCPUs (AMD EPYC).", "Together these used 11 vCPU-minutes."]}}